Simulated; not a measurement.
{"material": "amorphous SiO₂/largely crystalline HfO₂ with an oxide layer of 50% La and 50% Ra", "family": "dipole layers between amorphous silica and largely crystalline hafnia", "design": {"dopant": "La", "codopant": "Ra", "share": 50}, "added_cations_1e14_per_cm2": {"La": 3.63, "Ra": 3.63}, "method": "Learned potentials made this structure. NEP89 quenched the two films, and PET-MAD relaxed them, and then, with every mass set to 25 u, melted the middle of the stack at 5000 K, held it at 3200 K for 4.5 ps, cooled it to 1400 K in 9 ps and then to 100 K, and relaxed it. r²SCAN at 500 eV (PAW, Γ point, dipole correction) then relaxed it for up to 12 steps, towards 0.12 eV/Å. Atoms tagged 0 stayed where the potentials put them, and those tagged 2 moved as one body. The undoped stacks' and crystalline oxides' values were calculated beforehand in the DFT code, with the same PAW files. A threshold shift is the vacuum step of a blank, which is the same stack with a layer of HfO₂, less this stack's.", "check_against_measurements": "This method missed its check: for six elements, differences between mean shifts were 0.32 V off, where 0.25 was allowed and predicting no change gives 0.44. That supports a large change's direction, and not its size. The other quantities are unchecked. No measured shift was compared for Ra.", "limits": "There is no silicon channel, gate metal or fixed charge, and the layer was put at the interface by hand. The potentials have no explicit long-range electrostatics. PET-MAD's energies favour large dipoles more than r²SCAN's do, so it probably exaggerates differences between layers. The slab's free faces can set its gap. The melt's height is fixed by an assumed volume for each oxide, which the added thickness mostly repeats.", "note": "This is one small glass. Its step scatters from glass to glass by 0.6 to 1.2 V, depending on the layer, so only the mean of many is a prediction. A state's shares are as the DFT code divides it among the atoms, and another division would give other shares.", "zero_of_the_shifts": "The blank only adds HfO₂ to HfO₂, which should shift nothing, yet its vacuum step lies 0.26 ± 0.05 V from that of the stack with no layer, for an unknown cause. So the zero of these shifts is unsure by about that much, and those from the blank were mostly more negative than the measured ones.", "threshold_shift_of_all_cells_V": {"mean": -1.103, "standard_error": 0.084, "cells": 127, "mean_from_the_stack_with_no_layer": -0.842}, "r2SCAN": {"vacuum_step_hafnia_less_silica_eV": 0.328, "slab_gap_eV": 3.262, "highest_filled_state_shares": {"O": 0.96, "Si": 0.0, "Hf": 0.04, "Ra": 0.0, "La": 0.0}, "lowest_empty_state_shares": {"O": 0.41, "Si": 0.02, "Hf": 0.06, "Ra": 0.03, "La": 0.49}, "threshold_shift_V": -1.917, "largest_force_left_eV_per_angstrom": 0.034, "dopants": {"La": {"effective_coordination_number": 4.94, "oxygen_bond_angstrom": 2.419, "share_of_its_oxygens_on_Si": 0.72, "share_of_its_oxygens_on_Hf": 0.28}, "Ra": {"effective_coordination_number": 5.99, "oxygen_bond_angstrom": 2.794, "share_of_its_oxygens_on_Si": 0.3, "share_of_its_oxygens_on_Hf": 0.78}}, "Si_O_Si_bridges": 42, "oxygens_on_one_Si": 12, "O_O_bonds": 0}, "structure_from_the_learned_potentials": {"cell_angstrom": [10.5, 10.5, 30.0], "elements": "O Si O O Si O O O O O O O Si Si O O Si Si O O Si O O O O O O Si Si O Si Si O Si Si Si O Si O O O Si Si O O O O O Si Si O O Si Si O O O O O O Si O O O O Si O O O O Si O O O O Hf O O Hf O O O O O O O Hf O O O O O O Hf O O O O Hf O O O Hf Hf O O Hf Hf O O O O O O O O Hf O Hf O Hf Hf O Hf O Hf O Hf O Hf Hf O Hf O O Hf O Hf Hf O O Hf O Hf Ra La O O Ra O O La Ra O Ra La O O O La O O", "tags": "111010100010011100000100100111111011000101011111000100100001010010110010122222112211112221212122112212111122211111121222122221212111212122211211111111111111111111", "positions_angstrom": [[2.662, 5.267, 10.528], [2.941, 8.718, 12.343], [0.142, 1.223, 9.802], [10.174, 3.996, 5.369], [9.934, 1.812, 12.826], [6.128, 1.006, 5.847], [5.768, 1.466, 10.422], [4.032, 7.667, 8.47], [0.287, 7.834, 7.685], [8.171, 8.088, 8.035], [0.654, 2.561, 11.961], [9.475, 1.37, 5.76], [5.433, 10.312, 6.741], [3.185, 4.026, 9.637], [9.613, 9.178, 10.024], [9.322, 0.551, 11.901], [9.619, 8.668, 8.435], [2.504, 10.096, 7.003], [2.319, 4.42, 5.748], [2.261, 8.677, 6.201], [0.765, 8.012, 6.141], [7.019, 6.995, 10.131], [1.303, 0.606, 6.63], [10.314, 9.224, 5.53], [8.428, 10.17, 15.442], [5.412, 8.695, 6.424], [7.575, 3.194, 5.671], [1.755, 6.474, 11.122], [5.398, 8.159, 13.726], [4.479, 3.629, 10.531], [7.139, 6.936, 11.735], [9.381, 0.311, 10.246], [10.226, 3.931, 9.912], [4.936, 7.294, 7.166], [4.756, 2.241, 11.423], [0.656, 2.651, 10.319], [6.409, 2.52, 7.973], [6.594, 1.3, 9.035], [6.242, 6.45, 7.613], [2.112, 2.836, 9.699], [8.523, 5.543, 8.593], [6.826, 10.118, 15.427], [10.264, 0.127, 6.414], [8.077, 0.98, 9.586], [2.916, 2.998, 15.626], [6.132, 1.089, 15.219], [7.021, 5.406, 12.311], [5.199, 6.888, 14.686], [9.132, 2.937, 6.078], [0.816, 5.0, 6.001], [6.099, 10.469, 8.224], [1.771, 7.595, 9.933], [6.217, 2.586, 6.348], [9.75, 4.507, 8.467], [4.032, 9.059, 13.545], [9.269, 3.171, 7.682], [0.504, 5.069, 7.599], [4.152, 6.164, 6.29], [0.719, 6.55, 5.437], [2.74, 7.074, 12.345], [3.755, 4.588, 6.52], [5.692, 7.56, 12.231], [2.544, 9.824, 8.595], [3.454, 4.271, 8.084], [1.66, 9.52, 12.886], [7.463, 6.754, 8.606], [3.468, 1.362, 11.787], [3.586, 9.056, 10.878], [3.888, 0.28, 6.6], [4.923, 3.544, 6.022], [3.022, 8.529, 9.439], [9.679, 10.195, 7.877], [1.298, 2.03, 19.351], [2.808, 2.42, 22.611], [0.082, 2.411, 22.806], [4.212, 7.661, 23.101], [2.84, 0.662, 24.562], [8.092, 0.663, 24.562], [3.307, 4.691, 17.0], [3.881, 9.377, 18.772], [0.076, 5.908, 22.81], [8.086, 4.162, 24.576], [0.37, 0.867, 17.102], [1.779, 4.382, 20.293], [6.572, 9.164, 14.114], [1.21, 4.029, 17.375], [9.459, 4.158, 23.101], [2.836, 4.16, 24.571], [0.401, 0.656, 24.62], [1.761, 7.338, 20.018], [2.799, 5.905, 22.614], [9.134, 9.465, 18.777], [8.049, 5.906, 22.616], [10.472, 4.058, 19.403], [8.058, 2.422, 22.615], [0.082, 9.406, 22.802], [9.268, 2.525, 18.696], [4.076, 7.678, 21.005], [1.549, 2.41, 24.193], [8.088, 7.659, 24.566], [2.283, 5.972, 15.91], [5.647, 7.666, 24.631], [8.007, 9.366, 20.547], [5.726, 10.025, 18.662], [10.354, 7.064, 14.674], [0.425, 7.826, 17.23], [4.212, 4.162, 23.1], [6.8, 2.414, 24.198], [5.328, 9.41, 22.809], [5.205, 2.91, 12.848], [9.295, 0.524, 20.916], [3.326, 0.721, 16.37], [9.316, 7.79, 20.874], [4.252, 4.114, 20.921], [6.571, 0.285, 20.288], [0.397, 7.659, 24.626], [1.916, 2.038, 17.252], [5.652, 0.662, 24.623], [9.464, 7.657, 23.098], [5.645, 4.162, 24.63], [10.494, 7.856, 19.23], [4.218, 0.664, 23.097], [2.836, 7.659, 24.568], [6.796, 5.911, 24.201], [5.333, 2.415, 22.808], [10.193, 0.676, 19.108], [5.325, 5.914, 22.815], [2.846, 9.267, 20.484], [2.806, 9.409, 22.613], [3.181, 5.929, 20.423], [0.282, 5.982, 16.443], [6.729, 8.382, 19.25], [1.548, 9.406, 24.193], [3.841, 5.865, 18.506], [8.058, 9.409, 22.614], [2.96, 2.602, 20.423], [0.394, 4.158, 24.627], [9.469, 0.658, 23.096], [6.798, 9.411, 24.195], [3.634, 0.712, 20.839], [3.593, 2.8, 18.311], [1.544, 5.906, 24.197], [9.98, 5.849, 18.516], [4.895, 2.095, 16.477], [6.988, 2.958, 20.305], [4.858, 5.097, 13.004], [6.02, 1.434, 17.92], [8.412, 7.572, 12.457], [8.719, 2.321, 16.041], [9.17, 4.981, 15.752], [5.187, 4.114, 16.366], [2.561, 1.213, 13.78], [2.833, 8.571, 16.47], [8.935, 2.933, 13.33], [7.012, 6.7, 17.195], [9.79, 9.066, 13.764], [0.203, 1.086, 14.053], [1.103, 9.725, 19.586], [0.368, 6.063, 11.716], [9.353, 5.338, 13.283], [6.138, 9.344, 16.691], [9.383, 4.133, 20.956]]}, "structure_after_r2SCAN": {"cell_angstrom": [10.5, 10.5, 30.0], "elements": "O Si O O Si O O O O O O O Si Si O O Si Si O O Si O O O O O O Si Si O Si Si O Si Si Si O Si O O O Si Si O O O O O Si Si O O Si Si O O O O O O Si O O O O Si O O O O Si O O O O Hf O O Hf O O O O O O O Hf O O O O O O Hf O O O O Hf O O O Hf Hf O O Hf Hf O O O O O O O O Hf O Hf O Hf Hf O Hf O Hf O Hf O Hf Hf O Hf O O Hf O Hf Hf O O Hf O Hf Ra La O O Ra O O La Ra O Ra La O O O La O O", "tags": "111010100010011100000100100111111011000101011111000100100001010010110010122222112211112221212122112212111122211111121222122221212111212122211211111111111111111111", "positions_angstrom": [[2.479, 5.218, 10.417], [2.97, 8.642, 12.274], [0.144, 1.213, 9.697], [10.174, 3.996, 5.369], [10.028, 1.792, 12.732], [6.128, 1.006, 5.847], [5.824, 1.521, 10.424], [4.032, 7.667, 8.47], [0.287, 7.834, 7.685], [8.171, 8.088, 8.035], [0.74, 2.538, 11.858], [9.475, 1.37, 5.76], [5.433, 10.312, 6.741], [3.145, 4.012, 9.619], [9.623, 9.173, 10.013], [9.374, 0.553, 11.82], [9.619, 8.668, 8.435], [2.504, 10.096, 7.003], [2.319, 4.42, 5.748], [2.261, 8.677, 6.201], [0.765, 8.012, 6.141], [6.98, 6.926, 10.122], [1.303, 0.606, 6.63], [10.314, 9.224, 5.53], [8.624, 10.09, 15.076], [5.412, 8.695, 6.424], [7.575, 3.194, 5.671], [1.7, 6.474, 11.051], [5.452, 8.18, 13.642], [4.426, 3.634, 10.514], [7.041, 6.78, 11.731], [9.397, 0.314, 10.182], [10.228, 3.909, 9.892], [4.936, 7.294, 7.166], [4.7, 2.23, 11.347], [0.685, 2.623, 10.228], [6.409, 2.52, 7.973], [6.594, 1.3, 9.035], [6.242, 6.45, 7.613], [2.11, 2.787, 9.551], [8.523, 5.543, 8.593], [7.028, 10.144, 15.1], [10.264, 0.127, 6.414], [8.085, 0.964, 9.534], [3.121, 3.041, 15.294], [6.438, 1.159, 14.941], [6.956, 5.263, 12.33], [5.391, 7.053, 14.784], [9.132, 2.937, 6.078], [0.816, 5.0, 6.001], [6.099, 10.469, 8.224], [1.764, 7.631, 9.894], [6.217, 2.586, 6.348], [9.75, 4.507, 8.467], [4.016, 8.984, 13.507], [9.269, 3.171, 7.682], [0.504, 5.069, 7.599], [4.152, 6.164, 6.29], [0.719, 6.55, 5.437], [2.703, 7.018, 12.269], [3.755, 4.588, 6.52], [5.603, 7.408, 12.22], [2.544, 9.824, 8.595], [3.454, 4.271, 8.084], [1.693, 9.5, 12.704], [7.463, 6.754, 8.606], [3.428, 1.281, 11.525], [3.681, 8.996, 10.844], [3.888, 0.28, 6.6], [4.923, 3.544, 6.022], [3.036, 8.531, 9.433], [9.679, 10.195, 7.877], [1.705, 2.022, 19.084], [3.217, 2.44, 22.309], [0.491, 2.432, 22.504], [4.621, 7.682, 22.799], [3.249, 0.683, 24.26], [8.501, 0.684, 24.26], [3.53, 4.72, 16.757], [4.269, 9.459, 18.515], [0.485, 5.928, 22.508], [8.495, 4.183, 24.274], [0.732, 0.841, 16.853], [2.182, 4.405, 19.966], [6.568, 9.307, 13.772], [1.51, 4.044, 17.108], [9.868, 4.179, 22.799], [3.245, 4.18, 24.269], [0.81, 0.677, 24.318], [2.167, 7.346, 19.675], [3.208, 5.926, 22.312], [9.508, 9.496, 18.501], [8.458, 5.926, 22.314], [10.837, 4.087, 19.121], [8.468, 2.442, 22.313], [0.492, 9.427, 22.5], [9.664, 2.536, 18.454], [4.475, 7.689, 20.7], [1.959, 2.431, 23.891], [8.498, 7.68, 24.264], [2.543, 5.975, 15.618], [6.056, 7.686, 24.329], [8.375, 9.39, 20.249], [6.098, 10.127, 18.37], [10.505, 7.01, 14.445], [0.757, 7.838, 16.944], [4.621, 4.183, 22.798], [7.21, 2.434, 23.896], [5.738, 9.431, 22.507], [5.003, 2.75, 12.862], [9.683, 0.54, 20.646], [3.648, 0.771, 16.095], [9.709, 7.825, 20.591], [4.654, 4.14, 20.602], [6.988, 0.348, 19.982], [0.806, 7.68, 24.324], [2.223, 2.056, 16.986], [6.061, 0.683, 24.321], [9.873, 7.678, 22.796], [6.054, 4.183, 24.328], [10.863, 7.879, 18.937], [4.627, 0.685, 22.795], [3.246, 7.679, 24.266], [7.205, 5.932, 23.899], [5.742, 2.435, 22.506], [10.58, 0.687, 18.864], [5.734, 5.934, 22.513], [3.234, 9.276, 20.194], [3.216, 9.43, 22.311], [3.573, 5.951, 20.124], [0.521, 6.007, 16.169], [7.067, 8.458, 18.955], [1.958, 9.427, 23.891], [4.261, 5.911, 18.168], [8.468, 9.43, 22.312], [3.362, 2.626, 20.133], [0.804, 4.178, 24.325], [9.878, 0.679, 22.794], [7.208, 9.431, 23.893], [4.04, 0.739, 20.549], [3.93, 2.878, 17.961], [1.954, 5.927, 23.895], [10.318, 5.878, 18.26], [5.162, 2.134, 16.141], [7.397, 2.955, 20.05], [4.914, 4.934, 13.469], [6.332, 1.556, 17.599], [8.309, 7.45, 12.439], [8.997, 2.239, 15.889], [9.403, 4.931, 15.571], [5.353, 4.221, 15.806], [2.68, 1.205, 13.583], [3.157, 8.59, 16.318], [9.003, 2.897, 13.197], [7.062, 6.701, 17.049], [9.916, 8.957, 13.473], [0.334, 1.089, 13.931], [1.485, 9.722, 19.314], [0.267, 6.161, 11.585], [9.349, 5.275, 13.195], [6.382, 9.413, 16.407], [9.794, 4.174, 20.683]]}, "run_times": ["melt and quench of 2 cells with the learned potential PET-MAD, 64 runs (162 atoms): 2,928 to 5,736 s each on 4 vCPUs (AMD EPYC, Intel Xeon).", "r²SCAN relaxation, 128 runs (162 atoms): 255 to 2,929 s each on 16 vCPUs (AMD EPYC, Intel Xeon).", "HSE06 single point, 4 runs (162 atoms): 498 to 577 s each on 16 vCPUs (AMD EPYC)."]}